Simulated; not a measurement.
{"formula": "Cs3Li2SnI9", "space_group": "P-3m1", "property": "orbital make-up of the electronic states", "method": {"name": "r²SCAN+rVV10, with Löwdin's projections of the states", "program": "our DFT code", "known_error": "In our tests on 61 crystals, our DFT code and VASP agreed within 0.05 eV on a centre and 1 point on a share nine times in ten, but another choice of orbitals often changes a share by 10 to 60% of itself, and typically moves a centre by 0.1 eV, or by 0.3 for an early metal's d and 0.7 for a metal's p."}, "notes": ["Our DFT code projects the states on free atoms' orbitals, made orthogonal by Löwdin's method, and our own script averages over energy, so counts and shares are approximate.", "A shell's centre is the mean energy of the middle 80% of its filled states, over all its element's atoms, and its marks are the means around their 10% and 90% points. Its count includes its share of the bonds, so a formally empty shell has one too.", "Energies are from the valence-band top, and states are counted down to −17 eV. A shell may have gaps between its marks, so its centre is a mean and needn't be a level. Weight in a distant band can pull a mark far out, and the centre too.", "The shares of the highest filled and the lowest empty state are means over any states that are degenerate with them. Those within 0.3 eV can differ, since a flatter band nearby can outweigh that state.", "The rest of the states lies in shells that aren't named, such as most elements' outer s, or in no orbital, as between the atoms. Most metals' empty p shells aren't projected on, so their neighbours' counts and shares take in part of that weight.", "The empty d shell of Cs isn't projected on, so the other atoms' shares take in part of that weight.", "These states are calculated without spin–orbit coupling, which would split Cs 5p, I 5p and Sn 5p, and could mix or swap the make-up of the band edges.", "The remaining notes are on the crystal's structure and ground state.", "The ground state's two gaps alone don't show whether spin–orbit coupling has inverted the bands."], "caution": "The crystal's structure or ground state is in some doubt; see the notes after the results.", "values": {"filled_shells": {"Cs 5p": {"electrons_per_atom": 6.0, "centre_eV": -7.57, "lower_mark_eV": -7.6, "upper_mark_eV": -7.4}, "Sn 5s": {"electrons_per_atom": 1.3, "centre_eV": -7.78, "lower_mark_eV": -12.8, "upper_mark_eV": -6.6}, "Sn 5p": {"electrons_per_atom": 2.1, "centre_eV": null, "lower_mark_eV": null, "upper_mark_eV": -2.9}, "I 5p": {"electrons_per_atom": 5.5, "centre_eV": -1.42, "lower_mark_eV": -3.0, "upper_mark_eV": -0.4}}, "shares_within_0.3_eV_of_the_valence_band_top_percent": {"I 5p": 99, "the rest": 1}, "shares_within_0.3_eV_of_the_conduction_band_bottom_percent": {"I 5p": 59, "Sn 5s": 30, "the rest": 11}, "shares_of_the_highest_filled_state_percent": {"I 5p": 100}, "shares_of_the_lowest_empty_state_percent": {"I 5p": 54, "Sn 5s": 33, "the rest": 14}}, "structure": {"cell": {"a": 8.36, "c": 10.184}, "sites": [["Cs", "1a", 0, 0, 0], ["Cs", "2d", "1/3", "2/3", 0.318], ["Li", "2d", "1/3", "2/3", 0.8934], ["Sn", "1b", 0, 0, 0.5], ["I", "3e", 0.5, 0, 0], ["I", "6i", 0.1626, 0.8374, 0.6624]], "relaxed_in": "r²SCAN+rVV10", "starting_structure": "a calculated one from the Alexandria database"}, "ground_state": {"method": "r²SCAN+rVV10", "program": "our DFT code", "energy_above_hull_meV_per_atom": 41, "magnetic_order": "none"}, "notes_on_the_results": {"notes": ["Part of Sn 5p lies far down, among the s bands, which pull its lower mark down to −12.1 eV, and can pull its centre too, which comes out at −5.27 eV, so neither is given as a value.", "The highest energy at which Cs 5p holds most of the states is −7.39 eV, and the next band begins 0.25 eV above that.", "The remaining notes are on the crystal's structure and ground state.", "In r²SCAN+rVV10, a gap as narrow as this crystal's is often half the real one, or less."]}, "run_times": {"this_property": ["Our DFT code, r²SCAN+rVV10 single point with density of states (15 atoms, 48 k-points, 384-point k-mesh for the density of states): 21 s on 16 vCPUs (AMD EPYC)."]}}